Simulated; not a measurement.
{"formula": "Y8C3OS3", "space_group": "R-3m", "property": "relaxed structure and formation energy", "method": {"name": "r²SCAN", "program": "dft", "known_error": "On compounds other than oxides and halides in our tests, it missed measured formation enthalpies by 0.06 eV per atom and volumes by 1.6% on average. Its competing phases and elements may have used any of our builds. Put on one zero, their energies agreed within 0.13 meV per atom in nine of ten, but about one magnetic run in fifty ended in another state."}, "notes": ["A learned potential took the relaxation's first steps, and DFT finished it. No distortion of lower symmetry was looked for, except any that an order of spins or orbitals brings, so the crystal may be unstable against one.", "The hull is built from a list of measured and predicted phases of these elements, in the same method. Most of those were relaxed by a learned potential and then loosely by DFT, which in a few left the potential's cell as it was.", "In our tests the cohesive energies of 22 transition metals missed by 0.4 eV per atom on average, and a compound carries its elements' errors in proportion.", "The states at the Fermi level are averaged over about 0.1 eV.", "A label such as Y1 counts that element's sites, in the structure's order.", "The formation energy is relative to hcp Y (ferromagnetic in r²SCAN, unlike the real metal; the moments lower that metal by about 40 meV per Y atom), graphite, O₂ molecules and orthorhombic S₈.", "Our list of phases has no other structure of this formula, so none was compared."], "values": {"formation_energy_eV_per_atom": -1.632, "energy_above_hull_meV_per_atom": 34, "cohesive_energy_eV_per_atom": 6.13, "band_gap_eV": 0.0, "states_at_fermi_level_per_eV_per_atom": 0.32, "unenhanced_sommerfeld_coefficient_mJ_per_K2_per_mol_of_atoms": 0.76, "density_g_per_cm3": 4.89, "volume_Å3_per_atom": 19.47, "magnetic_order": "none", "dimensions_of_bonding": 3, "is_polar": false, "nearest_neighbours_Å": {"Y–C": 2.49, "Y–O": 2.55, "Y–S": 2.77}, "neighbours": {"Y1": "3 C at 2.51 Å and 3 S at 2.77 Å [YC₃S₃ octahedron, angles 83 to 94°]", "Y2": "2 C at 2.49 Å, 1 O at 2.55 Å, 2 S at 2.79 Å and 9 Y at 3.39 to 3.76 Å", "C": "6 Y (4 at 2.49 and 2 at 2.51 Å)", "O": "6 Y at 2.55 Å", "S": "6 Y (2 at 2.77 and 4 at 2.79 Å)"}, "lowest_mixture_of_other_formulas": [{"formula": "Y2CS", "space_group": "R-3m", "share_of_atoms": 0.533, "formation_energy_eV_per_atom": -1.54, "structure_is_from": "Alexandria"}, {"formula": "Y3CO2", "space_group": "Immm", "share_of_atoms": 0.2, "formation_energy_eV_per_atom": -2.398, "structure_is_from": "Alexandria"}, {"formula": "Y3CS2", "space_group": "C2/m", "share_of_atoms": 0.2, "formation_energy_eV_per_atom": -1.829, "structure_is_by_analogy": true}, {"formula": "Y", "share_of_atoms": 0.067}], "energy_above_that_mixture_meV_per_atom": 34}, "structure": {"cell": {"a": 7.346, "c": 18.747}, "sites": [["Y", "6c", 0, 0, 0.238], ["Y", "18h", 0.1628, 0.8372, 0.0949], ["C", "9d", 0.5, 0, 0.5], ["O", "3b", 0, 0, 0.5], ["S", "9e", 0.5, 0, 0]], "relaxed_in": "r²SCAN", "before_relaxation": {"source": "a calculated one from the Alexandria database", "space_group": "R-3m", "cell": {"a": 7.366, "c": 18.764}, "sites": [["Y", "6c", 0, 0, 0.2385], ["Y", "18h", 0.1626, 0.8374, 0.0947], ["C", "9d", 0.5, 0, 0.5], ["O", "3b", 0, 0, 0.5], ["S", "9e", 0.5, 0, 0]]}}, "notes_on_the_results": {"notes": ["Through its 3 C and 3 S, Y1 shares edges with 12 Y, and corners with 6 Y (Y–C/S–Y 180°). Through its 2 C, 1 O and 2 S, Y2 shares edges with 8 Y, and corners with 9 Y (Y–C/S/O–Y 92 to 180°).", "No lower state came from starting with parallel spins. The first, coarse run had moments, which died in the relaxation."]}, "run_times": {"relaxation_and_ground_state": ["The learned potential PET-MAD, first guess at the structure, which DFT may not use (15 atoms): 12 s on 4 vCPUs (AMD EPYC).", "r²SCAN single point, 4 runs (15 atoms): from 8 s (5×5×5 k-mesh, light settings) to 21 s (5×5×5 k-mesh, spin-polarised, light settings) on 4 vCPUs (AMD EPYC), summing to 54 s.", "r²SCAN single point (15 atoms, 7×7×7 k-mesh): 11 s on 16 vCPUs (AMD EPYC).", "r²SCAN relaxation (15 atoms, 5×5×5 k-mesh, spin-polarised, 5 steps): 22 s on 16 vCPUs (AMD EPYC).", "r²SCAN single point with band energies (15 atoms, 196 k-points, bands at 101 k-points): 8 s on 16 vCPUs (AMD EPYC).", "Together these used 15 vCPU-minutes."]}}